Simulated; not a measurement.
{"formula": "C8H14CdO12", "space_group": "P-1", "property": "orbital make-up of the electronic states", "method": {"name": "r²SCAN+rVV10, with Löwdin's projections of the states", "program": "our DFT code", "known_error": "In our tests on 61 crystals, our DFT code and VASP agreed within 0.05 eV on a centre and 1 point on a share nine times in ten, but another choice of orbitals often changes a share by 10 to 60% of itself, and typically moves a centre by 0.1 eV, or by 0.3 for an early metal's d and 0.7 for a metal's p."}, "notes": ["Our DFT code projects the states on free atoms' orbitals, made orthogonal by Löwdin's method, and our own script averages over energy, so counts and shares are approximate.", "A shell's centre is the mean energy of the middle 80% of its filled states, over all its element's atoms, and its marks are the means around their 10% and 90% points. Its count includes its share of the bonds, so a formally empty shell has one too.", "What a shell has below the lowest energy that is counted, as in the 2s bands of N, O and F, is left out, so its count can be short.", "In our tests against measurement (in arXiv:1505.05245 and arXiv:2007.11150), r²SCAN put the d states of Zn and Cd 1.6 to 3.2 eV too high.", "Energies are from the valence-band top, and states are counted down to −12 eV, or −17 for Cd 4d. A shell may have gaps between its marks, so its centre is a mean and needn't be a level. Weight in a distant band can pull a mark far out, and the centre too.", "The shares of the highest filled and the lowest empty state are means over any states that are degenerate with them. Those within 0.3 eV can differ, since a flatter band nearby can outweigh that state.", "The rest of the states lies in shells that aren't named, such as most elements' outer s, or in no orbital, as between the atoms. Most metals' empty p shells aren't projected on, so their neighbours' counts and shares take in part of that weight.", "The remaining notes are on the crystal's structure and ground state.", "In a crystal of molecules, the gap in r²SCAN+rVV10 was typically 35 to 45% narrower than by G₀W₀ in our tests."], "structure": {"cell": {"a": 5.252, "b": 7.191, "c": 9.396, "alpha": 110.02, "beta": 107.37, "gamma": 89.34}, "sites": [["Cd", "1a", 0, 0, 0], ["H", "2i", 0.2073, 0.733, 0.2943], ["H", "2i", 0.2291, 0.3601, 0.0127], ["H", "2i", 0.2529, 0.3633, 0.5168], ["H", "2i", 0.3381, 0.7181, 0.0329], ["H", "2i", 0.397, 0.3616, 0.1826], ["H", "2i", 0.3675, 0.9047, 0.5718], ["H", "2i", 0.5162, 0.9183, 0.1445], ["C", "2i", 0.0482, 0.8286, 0.6466], ["C", "2i", 0.0843, 0.7168, 0.3648], ["C", "2i", 0.1745, 0.8163, 0.5227], ["C", "2i", 0.1667, 0.4182, 0.7342], ["O", "2i", 0.1695, 0.9388, 0.7864], ["O", "2i", 0.1801, 0.2676, 0.3881], ["O", "2i", 0.2107, 0.4837, 0.8811], ["O", "2i", 0.2715, 0.2789, 0.08], ["O", "2i", 0.3412, 0.8457, 0.1172], ["O", "2i", 0.3236, 0.4652, 0.6673]], "relaxed_in": "r²SCAN+rVV10", "starting_structure": "a measured one from the Crystallography Open Database"}, "values": {"filled_shells": {"Cd 4d": {"electrons_per_atom": 10.0, "centre_eV": -5.47, "lower_mark_eV": -6.5, "upper_mark_eV": -3.3}, "H 1s": {"electrons_per_atom": 0.5, "centre_eV": -6.15, "lower_mark_eV": -9.2, "upper_mark_eV": -2.9}, "C 2p": {"electrons_per_atom": 2.4, "centre_eV": -4.86, "lower_mark_eV": -9.5, "upper_mark_eV": -0.8}, "O 2p": {"electrons_per_atom": 4.8, "centre_eV": -3.17, "lower_mark_eV": -7.4, "upper_mark_eV": -0.4}}, "shares_within_0.3_eV_of_the_valence_band_top_percent": {"O 2p": 91, "C 2p": 5, "Cd 4d": 1, "H 1s": 1, "the rest": 2}, "shares_within_0.3_eV_of_the_conduction_band_bottom_percent": {"C 2p": 69, "O 2p": 28, "the rest": 3}, "shares_of_the_highest_filled_state_percent": {"O 2p": 92, "C 2p": 4, "Cd 4d": 1, "H 1s": 1, "the rest": 2}, "shares_of_the_lowest_empty_state_percent": {"C 2p": 71, "O 2p": 26, "the rest": 3}}, "ground_state": {"method": "r²SCAN+rVV10", "program": "our DFT code", "energy_above_hull_meV_per_atom": 124, "magnetic_order": "none"}, "notes_on_the_results": {"notes": ["The remaining notes are on the crystal's structure and ground state.", "Its volume ends 7% smaller than in the measured structure from which it began. The calculation leaves out thermal and zero-point expansion."]}, "run_times": {"this_property": ["Our DFT code, r²SCAN+rVV10 single point with density of states (35 atoms, 60 k-points, 693-point k-mesh for the density of states): 67 s on 16 vCPUs (AMD EPYC)."]}}